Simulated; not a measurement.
{"formula": "Na6MgBr8", "space_group": "Fm-3m", "property": "effective masses", "method": {"name": "r²SCAN+rVV10 without spin–orbit coupling or phonons, as the bare bands' conductivity masses, averaged over each edge's carriers at 300 K", "program": "The DFT code and BoltzTraP2 26.3.1", "known_error": "We have no test on bands as narrow as its holes', whose masses depend strongly on the functional, and whose real carriers often hop as small polarons, while in our tests the electrons' masses of 12 semiconductors were 8% off HSE06's."}, "notes": ["The distance to the next band is the least at one k-point, among the states within 0.1 eV of the edge.", "Spin–orbit coupling splits a degenerate valence top, and in our tests on nine cubic crystals made the holes' density-of-states mass 1.8 times lighter.", "The remaining notes are on the crystal's structure and ground state.", "The gap of a halide in r²SCAN+rVV10 is typically 25 to 35% too narrow, by our tests."], "values": {"electron_mass_mₑ": 0.34, "electron_density_of_states_mass_mₑ": 0.33, "effective_density_of_conduction_states_at_300_K_per_cm3": 4.9e+18, "conduction_bottom_at": "Γ", "distance_to_the_next_conduction_band_eV": 1.22, "hole_mass_mₑ": 3.0, "hole_density_of_states_mass_mₑ": 9.0, "effective_density_of_valence_states_at_300_K_per_cm3": 6.7e+20, "valence_top_at": "Γ", "distance_to_the_next_valence_band_eV": 0.0}, "structure": {"cell": {"a": 11.712}, "sites": [["Na", "24d", 0, 0.25, 0.25], ["Mg", "4a", 0, 0, 0], ["Br", "8c", 0.25, 0.25, 0.25], ["Br", "24e", 0.2311, 0, 0]], "relaxed_in": "r²SCAN+rVV10", "starting_structure": "a calculated one, made by putting other elements into a structure from the Materials Project or the Crystallography Open Database and relaxing it with the learned potential PET-OMat"}, "ground_state": {"method": "r²SCAN+rVV10", "program": "dft", "energy_above_hull_meV_per_atom": 4, "magnetic_order": "none"}, "notes_on_the_results": {"notes": ["Three bands meet at the valence top, to within 5 meV."]}, "run_times": {"this_property": ["r²SCAN+rVV10 single point with band energies, 3 runs (15 atoms, 3×3×3 k-mesh): from 10 s (bands at 10 k-points) to 17 s (bands at 20 k-points) on 4 vCPUs (Intel Xeon), summing to 37 s.", "r²SCAN+rVV10 single point with band energies, 4 runs (15 atoms, 3×3×3 k-mesh): from 5 s (bands at 57 k-points) to 26 s (bands at 320 k-points) on 16 vCPUs, summing to 68 s.", "BoltzTraP2, band interpolation and Boltzmann transport (15 atoms, 12 bands, 210 irreducible k-points): 9 s on 4 vCPUs (AMD EPYC).", "Together these used 21 vCPU-minutes."]}}